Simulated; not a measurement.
{"formula": "Zn2TeS", "space_group": "P-4m2", "property": "infrared spectrum", "method": {"name": "r²SCAN, from the harmonic vibrations at Γ and the Born charges", "program": "dft", "known_error": "In our tests of r²SCAN on 200 measured infrared and Raman lines of 41 crystals, half of the frequencies were within 1.6% and nine in ten within 7%, soft ones worst, but no intensity was compared with a measurement."}, "notes": ["By symmetry, the optical modes are A1, seen in Raman spectra alone; and 2B2 + 3E, seen in both Raman and infrared spectra.", "Only a few kinds of bond are examined in naming a mode's motion, so it may also stretch others.", "The lines are at their harmonic, transverse frequencies. Stability away from Γ wasn't calculated. Intensities are areas, averaged over directions and for a mole of the formula as it's written. A relative one has the largest as 100, and is null where symmetry forbids the line. Brackets give the direction of the field that is absorbed. Only the main shares of the kinetic energy are given.", "The values leave out spin–orbit coupling.", "The remaining notes are on the crystal's structure and ground state.", "The gap in r²SCAN is typically 20 to 30% too narrow, by our tests.", "With spin–orbit coupling a gap in r²SCAN is usually too narrow, so it needn't be nearer the real one than the gap without."], "structure": {"cell": {"a": 4.081, "c": 5.728}, "sites": [["Zn", "2g", 0, 0.5, 0.2813], ["Te", "1a", 0, 0, 0], ["S", "1c", 0.5, 0.5, 0.5]], "relaxed_in": "r²SCAN", "starting_structure": "a calculated one from the Open Quantum Materials Database"}, "values": {"infrared_active_lines": 5, "strongest_line_cm-1": 251, "its_intensity_km_per_mol": 489, "total_intensity_km_per_mol": 967, "highest_polar_longitudinal_frequency_cm-1": 295, "lines": [{"frequency_cm-1": 71, "symmetry": "E (⊥ c)", "relative_intensity": 0, "raman_active": true, "kinetic_energy": "Zn 72%, Te 18%"}, {"frequency_cm-1": 180, "symmetry": "B2 (∥ c)", "relative_intensity": 20, "raman_active": true, "kinetic_energy": "Te 54%, Zn 44%"}, {"frequency_cm-1": 191, "symmetry": "E (⊥ c)", "relative_intensity": 37, "raman_active": true, "kinetic_energy": "Zn 63%, Te 37%"}, {"frequency_cm-1": 191, "symmetry": "A1", "relative_intensity": null, "raman_active": true, "kinetic_energy": "Zn 100%"}, {"frequency_cm-1": 251, "symmetry": "E (⊥ c)", "relative_intensity": 100, "raman_active": true, "kinetic_energy": "S 79%, Zn 20%", "motion": "stretches Zn–S"}, {"frequency_cm-1": 263, "symmetry": "B2 (∥ c)", "relative_intensity": 41, "raman_active": true, "kinetic_energy": "S 87%", "motion": "stretches Zn–S"}]}, "ground_state": {"method": "r²SCAN", "program": "dft", "energy_above_hull_meV_per_atom": 68, "magnetic_order": "none"}, "notes_on_the_results": {"notes": ["The Born charges, as means over directions and each element's atoms, are 2.05 for Zn, −1.71 for Te and −2.39 for S."]}, "run_times": {"this_property": ["r²SCAN DFPT Γ-point phonons, permittivity and Born charges with their ground state (4 atoms, 256 k-points, 864-point k-mesh for the density and further k-points of its own for the field's response): 86 s on 4 vCPUs (Intel Xeon)."]}}